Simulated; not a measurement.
{"subject": "Segregation of Al in place of Si to the coincidence interface of B20 CoSi(001) with O-terminated α-quartz SiO2(0001)", "series": ["Guests in place of Si at the coincidence interface of B20 CoSi(001) with O-terminated α-quartz SiO2(0001), in which the guest changes", "Al in place of Si at the interfaces of CoSi (B20), in which the other material or the faces that meet changes"], "method": "Plane-wave PAW r²SCAN, at a cutoff of 540 eV, with no spin–orbit coupling, zero-point energy or entropy. The periodic cell has 281 sites and one guest for every 1.54 nm² of the interface, 8.8 Å from its images. Its size is fixed, and its second interface, whose atoms are held, is 11.4 Å away across the CoSi. The learned potential PET-MAD proposed forms at the interface from 100 starts. r²SCAN relaxed 8 of those forms, mostly the likeliest to be lowest. The perfect crystal, in a cell of 128 sites, was searched likewise. Throughout, the perfect crystal included, the guest replaces one Si atom. It may prefer another sort of site, which isn't compared here. A guest beside a vacancy wasn't tried, and a large one may lie lower there. Nor was it tried on the sites of the SiO2 or inside that, where it may lie lower. Relaxations ran to 0.015 eV/Å, looser than the program's default, on 3 k-points with a Gaussian smearing of 0.25 eV. Each energy is a single point on 18 k-points, at a smearing of 0.15 eV, with a search for lower electronic states, extrapolated to no smearing. In those the program solves a few k-points and interpolates to the rest, which isn't its default, and the search's trials take a coarser mesh. The other cells' meshes are about as dense. The other methods are such single points on r²SCAN's lowest structures, scaled to their own volume of CoSi: PBEsol (510 eV, lengths × 1.0007) and RPBE (510 eV, lengths × 1.0174). Neighbours are an element's atoms up to 1.25 times as far as its nearest. A segregation energy is a form's energy less that of the guest's lowest form in the perfect crystal, so a negative one means that the interface binds it. Whether the guest would dissolve or precipitate isn't tested.", "known_errors": "In our tests on 6 cases at interfaces, twice the area moved the lowest segregation energy by 0.04 eV on average (8% of the mean size, and at most 0.11 eV), and the change in the work of separation by 0.07 eV on average (8% of the mean size, and at most 0.18 eV). Harder searches on other potentials found a form over 0.05 eV lower, in the bulk or at the interface, in none of 20 random cases, and on the faces in 4 of 20. None of those tests had a compound wire or SiO2. ", "lab_check": "Too few measurements could be compared to pass or fail our segregation energies at interfaces. Against the only one, a loosely measured enthalpy at Al's interface with Al₂O₃, r²SCAN bound the guest too weakly, by 57% of the measured size.", "clean_interface": {"method": "r²SCAN", "surface_cells_of_wire_and_partner": [8, 7], "angle_between_their_shortest_lattice_vectors_deg": 0.0, "wire_strain_percent": 0, "partner_principal_strains_percent": [2.9, 1.8], "wire_thickness_A": 11.4, "partner_thickness_A": 11.0, "wire_atoms_in_a_full_layer": 32, "wire_atoms_added_at_the_interface": 2, "wires_outer_layers": [{"atoms": 34, "spacing_from_the_partners_first_layer_A": 1.99}], "pairs_across_the_interface": {"Co-O": {"shortest_A": 1.89, "within_2.3_A": {"pairs_per_nm2": 2.6, "mean_A": 2.13}}, "Co-Si": {"shortest_A": 3.05}, "Si-O": {"shortest_A": 1.63, "within_2.12_A": {"pairs_per_nm2": 9.1, "mean_A": 1.69}}, "Si-Si": {"shortest_A": 2.9}}, "work_of_separation_J_m2": 4.88, "parted_face": "The faces keep the interface's own arrangement or number of atoms, so they aren't both perfect.", "work_of_adhesion_against_a_perfect_face_J_m2": 4.32, "work_of_parting_one_layer_within_the_wire_J_m2": 3.19, "bonds_that_the_partners_bare_face_formed_A": {"O-O": [1.45, 1.45, 1.46, 1.61]}, "partner": "Every layer of it has distorted, by 0.24 to 0.76 Å.", "doubts": ["Some of these results are doubtful; see the notes after them."], "found_by": "learned potentials' searches over translations and the number of the wire's formula units, with the lowest forms relaxed in r²SCAN. The orientation and termination were chosen, and the interface was kept sharp.", "antisites": "The clean interface already has Si on a site of the crystal's Co (0.2 Å from the plane) and Co on a site of the crystal's Si (1.7 Å from the plane). Sites here are named by their atoms in the clean cell. So a guest or vacancy in such an atom's place is really on the other sublattice, and its binding includes that antisite's removal, while the other element in its place restores the crystal's order.", "notes_on_the_results": {"doubts": ["It has an electronic state 2.21 eV a cell below the one in which it was relaxed."]}}, "doubts": ["Some of these results are doubtful; see the notes after them."], "in_the_perfect_crystal": [{"form": "in place of Si", "r²SCAN": {"site_without_the_guest": {"neighbours": "7 Co at a mean 2.35 Å and 6 Si at a mean 2.71 Å", "Voronoi_volume_A3": 10.6}, "guest_to_neighbours_A": {"Co": [2.35, 2.37, 2.37, 2.37, 2.45, 2.45, 2.45], "Si": [2.69, 2.69, 2.69, 2.69, 2.69, 2.69]}, "guest_Voronoi_volume_A3": 11.0, "largest_move_of_the_host_A": 0.06, "guest_Bader_charge_e": 2.22, "guest_Hirshfeld_moment_muB": 0.0}, "PBEsol": {"guest_Hirshfeld_moment_muB": 0.0}, "RPBE": {"guest_Hirshfeld_moment_muB": 0.0}}], "at_the_interface": [{"form": "in place of Si, 0.2 Å from the plane, towards the SiO2", "such_places_per_nm2": 0.65, "r²SCAN": {"site_without_the_guest": {"neighbours": "2 O at a mean 1.69 Å and 2 Co at a mean 2.23 Å", "Voronoi_volume_A3": 11.4}, "guest_to_neighbours_A": {"O": [1.7, 1.84]}, "guest_Voronoi_volume_A3": 12.5, "largest_move_of_the_host_A": 0.32, "guest_Bader_charge_e": 2.33, "guest_Hirshfeld_moment_muB": 0.01, "segregation_energy_eV": -1.03}, "PBEsol": {"guest_Hirshfeld_moment_muB": 0.0}, "RPBE": {"guest_Hirshfeld_moment_muB": 0.0}}, {"form": "in place of Si, 1.0 Å from the plane", "such_places_per_nm2": 0.65, "r²SCAN": {"site_without_the_guest": {"neighbours": "1 O at a mean 1.87 Å, 5 Co at a mean 2.37 Å and 5 Si at a mean 2.75 Å", "Voronoi_volume_A3": 11.6}, "guest_to_neighbours_A": {"O": [1.88], "Co": [2.38, 2.43, 2.51, 2.53, 2.56]}, "guest_Voronoi_volume_A3": 13.1, "largest_move_of_the_host_A": 0.32, "guest_Bader_charge_e": 2.17, "guest_Hirshfeld_moment_muB": 0.03, "segregation_energy_eV": -0.63}}, {"form": "in place of Si, on the plane", "such_places_per_nm2": 0.65, "r²SCAN": {"site_without_the_guest": {"neighbours": "5 Co at a mean 2.32 Å, 1 O at a mean 2.46 Å and 3 Si at a mean 2.62 Å", "Voronoi_volume_A3": 13.6}, "guest_off_that_site_A": 1.49, "guest_to_neighbours_A": {"O": [1.79, 1.85], "Co": [2.3, 2.32]}, "guest_Voronoi_volume_A3": 14.4, "largest_move_of_the_host_A": 0.64, "guest_Bader_charge_e": 2.15, "guest_Hirshfeld_moment_muB": 0.03, "segregation_energy_eV": -0.62}}, {"form": "in place of Si, 1.0 Å from the plane", "such_places_per_nm2": 0.65, "r²SCAN": {"site_without_the_guest": {"neighbours": "1 O at a mean 1.66 Å and 5 Co at a mean 2.46 Å", "Voronoi_volume_A3": 12.2}, "guest_off_that_site_A": 0.47, "guest_to_neighbours_A": {"O": [1.73]}, "guest_Voronoi_volume_A3": 13.2, "largest_move_of_the_host_A": 0.31, "guest_Bader_charge_e": 2.07, "guest_Hirshfeld_moment_muB": 0.03, "segregation_energy_eV": -0.57}}, {"form": "in place of Si, 1.1 Å from the plane", "such_places_per_nm2": 0.65, "r²SCAN": {"site_without_the_guest": {"neighbours": "1 O at a mean 1.72 Å and 5 Co at a mean 2.38 Å", "Voronoi_volume_A3": 11.7}, "guest_to_neighbours_A": {"O": [1.8], "Co": [2.42, 2.45, 2.46, 2.5, 2.58]}, "guest_Voronoi_volume_A3": 13.2, "largest_move_of_the_host_A": 0.32, "guest_Bader_charge_e": 2.25, "guest_Hirshfeld_moment_muB": 0.02, "segregation_energy_eV": -0.54}}, {"form": "in place of Si, 0.2 Å from the plane, towards the SiO2", "such_places_per_nm2": 0.65, "r²SCAN": {"site_without_the_guest": {"neighbours": "2 O at a mean 1.66 Å and 2 Co at a mean 2.21 Å", "Voronoi_volume_A3": 12.3}, "guest_to_neighbours_A": {"O": [1.73, 1.75], "Co": [2.37, 2.38, 2.82]}, "guest_Voronoi_volume_A3": 13.5, "largest_move_of_the_host_A": 0.6, "guest_Bader_charge_e": 2.26, "guest_Hirshfeld_moment_muB": 0.02, "segregation_energy_eV": -0.5}}, {"form": "in place of Si, 1.5 Å from the plane (the roomiest site)", "such_places_per_nm2": 0.65, "r²SCAN": {"site_without_the_guest": {"neighbours": "4 Co at a mean 2.31 Å and 3 Si at a mean 2.68 Å", "Voronoi_volume_A3": 15.7}, "guest_to_neighbours_A": {"Co": [2.32, 2.36, 2.46, 2.69, 2.79], "Si": [2.51, 2.69, 2.77], "O": [2.97, 3.64]}, "guest_Voronoi_volume_A3": 16.6, "largest_move_of_the_host_A": 0.38, "guest_Bader_charge_e": 1.76, "guest_Hirshfeld_moment_muB": 0.03, "segregation_energy_eV": -0.16}}, {"form": "in place of Si, 3.2 Å from the plane (the tightest site)", "such_places_per_nm2": 0.65, "r²SCAN": {"site_without_the_guest": {"neighbours": "8 Co at a mean 2.32 Å and 3 Si at a mean 2.66 Å", "Voronoi_volume_A3": 9.9}, "guest_to_neighbours_A": {"Co": [2.32, 2.36, 2.37, 2.37, 2.37, 2.44, 2.44, 2.46], "Si": [2.62, 2.66, 2.7, 3.21]}, "guest_Voronoi_volume_A3": 10.7, "largest_move_of_the_host_A": 0.31, "guest_Bader_charge_e": 2.1, "guest_Hirshfeld_moment_muB": 0.06, "segregation_energy_eV": 0.4}}], "lowest_form": {"segregation_energy_eV": {"r²SCAN": -1.03, "PBEsol": -0.97, "RPBE": -0.9}, "agreement": "The methods agree on the sign. In r²SCAN, PBEsol and RPBE the interface binds the guest. They span 0.13 eV, or 13% of the largest."}, "cohesion": {"method": "The cell is parted between its two materials by 13 Å of vacuum, with a dipole correction, and relaxed. The change in the work of separation is the guest's energy on the faces less that in its lowest form at the interface (Rice and Wang's measure), so a positive one strengthens it and a negative one embrittles it. This is ideal brittle parting, with no plasticity, and it matters only as far as the guest gathers there. r²SCAN relaxed 5 of the potential's forms on the faces. The two materials stay joined at the cell's second interface.", "lab_check": "This sort missed its lab check, of the sign of a guest's effect on adhesion. With the guest in the lowest form that counted on either face, r²SCAN (in some cases r²SCAN+rVV10) had the right sign in 12 of 13 cases where it lowers a measured adhesion, and in 6 of 11 where it raises one (3 of 11 before we found values on oxides' faces unsound, and stopped counting them). With the guest kept on the wire's face those were 9 of 13 and 9 of 11. Most of the measurements are loose, and a bare face can be far more reactive than a real one.", "doubts": ["The bare oxygen-rich face is far more reactive than a real one, and the lowest way of pairing its oxygens wasn't searched for.", "Some of these results are doubtful; see the notes after them."], "with_the_guest_on_the_face_of_the_wire": {"form": "in place of Si, 1.7 Å beneath the outermost plane of the face of CoSi, though open to the vacuum", "r²SCAN": {"site_without_the_guest": {"neighbours": "5 Co at a mean 2.42 Å and 5 Si at a mean 2.72 Å"}, "guest_to_neighbours_A": {"Co": [2.37, 2.46, 2.52, 2.56, 2.71], "Si": [2.55, 2.65, 2.76, 2.88, 2.94, 3.03]}, "largest_move_of_the_host_A": 0.1, "guest_Bader_charge_e": 1.98, "guest_Hirshfeld_moment_muB": 0.01, "segregation_energy_eV": -0.46}, "PBEsol": {"guest_Hirshfeld_moment_muB": 0.0}, "RPBE": {"guest_Hirshfeld_moment_muB": 0.0}, "change_in_work_of_separation_eV_per_guest": {"r²SCAN": 0.57, "PBEsol": 0.5, "RPBE": 0.52}, "at_this_coverage": {"r²SCAN": {"J_m2": 0.06, "percent_of_the_clean_work": 1.2}}, "agreement": "The methods agree on the sign. In r²SCAN, PBEsol and RPBE it raises the work of this parting, which may not be the easiest. They span 0.07 eV, or 12% of the largest."}, "with_the_guest_on_the_face_of_the_other_material": "No value is given. That parting may be the easier one.", "notes_on_the_results": {"doubts": ["In r²SCAN, PBEsol and RPBE, on the faces, the cell without the guest is magnetic, and the guest can change its moments.", "The clean CoSi parts more easily within itself, so this isn't where the joint would break, and its own atoms may also gain by staying on the other face.", "So its faces are metastable, and the value of a guest that disturbs them is unsure by up to about 1.7 eV."]}}, "structure": {"about": "The lowest form at the interface, relaxed in r²SCAN, in Å, from the guest outwards. The interface is normal to z.", "cell": [[8.764, 0.0, 0.0], [-4.382, 17.529, 0.0], [0.449, 0.479, 22.386]], "atoms": "Al 0.00 0.00 0.00; O 0.69 -0.57 1.44; O -1.79 -0.23 0.36; Co -0.16 -0.46 -2.30; Co 1.16 1.64 -1.40; Si 2.14 -0.36 -1.60; Si -2.38 -0.38 -1.33; Si -1.02 1.69 -2.06; O -1.33 1.68 2.04; Si -2.58 0.86 1.39; Si 1.80 -1.63 1.85; Co 1.18 -2.59 -1.32; O 2.43 -2.27 0.45; Si -1.15 -2.65 -2.01; O 1.19 2.31 2.44; O 2.20 2.98 0.03; Si -0.21 1.95 3.19; Si 1.19 0.85 -3.60; O -3.52 1.72 0.47; Co -3.19 1.89 -1.40; O -1.48 -3.17 2.03; O 1.11 -2.85 2.65; O 2.98 -0.91 2.65; O -3.27 -0.04 2.53; O -0.03 0.66 4.11; Si 1.80 3.50 1.54; Co 2.09 -1.39 -3.58; Co -0.11 3.84 -2.18; Si 3.44 1.71 -2.21; Co -2.28 -1.32 -3.60; Si -0.39 -3.10 3.24; Co -3.48 -2.44 -1.73; Si -0.16 -1.36 -4.41; Co -1.03 0.80 -4.47; Si 2.16 3.94 -1.40; O -0.72 -1.90 4.27; O 0.67 4.62 1.26; Si 3.86 -2.93 -0.12; Si -3.16 0.89 -3.60; Co 4.30 -0.38 -2.30; Si -2.37 4.00 -1.53; Si -0.22 4.94 -0.10; Co 2.06 2.99 -3.53; Si 1.31 -3.52 -3.48; Si -0.41 -0.55 5.11; Si -2.73 -4.10 1.56; O -1.68 4.85 0.71; Co -0.15 -4.66 -2.29; Co -2.29 2.98 -3.59; O -0.66 3.21 4.11; Si -0.15 3.02 -4.39; Si 1.69 -4.98 -1.02; O -2.41 -4.93 0.20; Si 4.31 -0.57 3.48; O 3.05 4.17 2.26; Co 3.34 0.79 -4.48; O 1.39 -5.57 0.51; Co -1.07 -3.57 -4.46; O 4.68 -3.22 1.28; Co 3.60 -4.24 -1.91; Si -3.00 -4.96 -1.36; Si -3.20 -3.58 -3.58; O -0.39 -4.53 3.97; O 3.95 0.60 4.53; Co 1.14 1.72 -5.75; Si 2.02 -0.53 -5.79; O -1.75 -0.19 5.93; O 0.86 -0.71 6.10; Si 4.24 -1.37 -4.33; Co 1.11 5.98 -1.55; Si -2.36 -0.50 -5.80; Co 1.17 -2.68 -5.70; Si 1.16 5.19 -3.59; Co -4.48 3.96 -2.38; Co -1.19 6.03 -2.03; O -4.05 3.12 3.99; Co 3.37 -3.60 -4.46; O 4.77 -1.91 4.23; Si -2.41 6.03 1.56; Co -0.10 -0.47 -6.67; Si -0.38 4.47 5.06; O -3.37 5.28 2.58; Co -3.23 1.72 -5.77; Co -1.03 5.13 -4.46; Si -0.99 1.67 -6.61; O 2.89 2.59 5.81; Co 2.03 -5.82 -3.31; O 2.85 -2.40 5.96; Si -4.56 3.03 -4.44; O 3.17 -5.83 2.38; Co -2.33 -5.72 -3.45; Si -3.10 5.30 -3.53; O 0.11 5.73 4.19; Co -3.25 -2.64 -5.74; Si 2.08 -6.64 1.52; Si -4.50 2.06 5.14; Si -0.18 -5.70 -4.32; Si -0.04 -6.89 -1.93; Si -0.97 -2.70 -6.59; Si -4.56 4.50 3.32; Si 2.01 3.85 -5.78; O -3.31 1.94 6.23; O 3.80 -4.38 4.49; Si 4.17 -3.01 5.26; Si -2.38 3.88 -5.79; Si 1.94 -1.53 6.97; Si -2.37 0.87 6.99; O 0.78 4.15 6.13; O -1.34 6.95 2.34; Si 3.39 1.66 -6.61; Si -0.48 -5.57 5.18; O -3.16 6.96 0.47; Co -0.13 3.94 -6.67; Si 2.00 -4.90 -5.70; O -1.75 4.88 5.81; Si 4.31 -5.55 3.49; Si 3.39 -2.70 -6.59; Si -2.37 -4.90 -5.72; Si -2.90 7.26 -1.14; Si 1.97 3.36 6.88; O 1.10 -7.42 2.53; Co 4.28 -0.48 -6.70; Si -0.24 7.15 3.51; O -1.17 1.66 7.71; Co -2.15 -7.56 -1.70; O 5.68 -5.10 2.77; Si 1.20 0.86 -8.00; O 0.83 -5.35 6.10; Co 4.29 -6.63 -2.09; Si 2.23 7.83 -0.96; Co -0.11 -4.82 -6.63; Si 4.20 -5.70 -4.22; O 2.73 -7.76 0.53; O -1.88 -5.41 5.98; O 2.91 -0.48 7.77; Co 2.09 -1.39 -7.93; Si -5.38 6.02 -2.10; O 1.12 7.75 2.90; Co -2.27 -1.40 -7.91; O 1.36 2.31 7.92; Co 2.07 7.36 -3.55; Co 1.10 6.13 -5.69; O -1.42 -7.95 2.45; O -1.14 -3.57 7.59; O 1.20 -2.47 8.02; Si -0.19 7.38 -4.17; O -0.41 -7.10 4.68; Co 0.10 8.29 -1.98; Co -2.38 7.46 -3.52; Co 2.28 -8.10 -1.78; Si -2.44 -4.34 7.05; Si -3.18 0.85 -8.02; Si -0.12 -8.01 3.39; O -3.29 0.07 8.06; Co 2.09 2.99 -7.91; O -5.09 5.52 4.47; Co -5.47 5.18 -4.45; Co -2.28 3.00 -7.92; Si 1.20 -3.51 -8.00; Si 1.14 -7.99 -3.73; Si 0.09 1.73 8.74; Si 4.21 -7.85 -0.23; O 5.33 -3.28 6.35; Co -1.04 0.82 -8.83; Co -4.51 3.91 -6.66; Si -0.14 -1.31 -8.86; Co -3.23 6.11 -5.71; Si -1.01 6.06 -6.57; Si 1.83 8.66 1.79; Co 1.13 -7.00 -5.71; Co -1.07 -7.92 -4.39; Co 4.27 -4.82 -6.61; Si -3.17 -3.52 -7.98; Si -0.06 -3.20 8.73; O 2.88 4.44 7.68; Si -2.47 5.84 6.88; O 4.63 -6.92 4.28; Si -0.16 3.06 -8.85; O -0.81 8.19 4.61; O 5.17 -7.85 1.08; Co 3.33 0.81 -8.84; O 0.41 0.38 9.50; Si 1.87 -6.27 6.93; Co -1.03 -3.54 -8.86; Si 1.19 5.24 -7.97; O 2.89 -5.19 7.57; Co 3.35 -7.95 -4.36; Si -1.01 -7.08 -6.54; Si 4.06 -0.10 8.81; Co -4.57 8.29 -2.20; Si -4.57 7.42 -4.36; O 2.71 -7.30 6.01; Si -4.74 6.97 5.08; O -3.53 6.83 6.16; O -3.27 4.89 7.92; O -4.25 8.00 3.91; Si 4.19 -1.34 -8.87; Co 2.10 -5.76 -7.84; O -0.89 -2.16 9.68; O -6.28 7.71 0.67; Co -2.28 -5.75 -7.87; Co 3.34 -3.53 -8.81; Si -3.21 5.24 -8.02; Si 3.39 -7.08 -6.49; Si 2.02 8.27 -5.72; O -0.34 2.89 9.87; O -1.38 6.73 7.67; Si 5.52 -7.94 -3.60; Si -2.35 8.25 -5.74; Co -1.07 5.17 -8.89; Co 1.23 1.81 -10.11; Si -4.58 3.04 -8.81; Si 4.02 -7.96 5.35; Si 2.00 -0.51 -10.20; Si -5.36 6.06 -6.57; Si -0.18 -5.69 -8.78; O 3.79 1.19 9.78; Co 5.52 -7.01 -5.68; O 0.48 -4.43 9.60; Si -2.34 -0.51 -10.31; Co 1.21 -2.67 -10.17; Co -0.12 8.29 -6.60; Co -3.25 1.73 -10.11; O 1.04 -7.19 7.95; O 1.21 7.16 7.96; Co -3.18 -2.65 -10.04; Si 3.95 -5.08 8.78; O 4.25 -1.25 9.99; Si -4.68 4.76 8.68; Co 2.07 7.37 -7.85; Si 1.94 8.26 6.99; Co -0.13 -0.30 -11.00; O 3.76 -3.71 9.66; Co -2.29 7.36 -7.89; O 5.46 -5.09 8.20; Si 2.03 3.95 -10.20; Si -0.18 6.94 8.73; Si -1.07 1.76 -10.97; Si -2.35 3.87 -10.24; Si 1.18 -7.90 -7.91; O -6.09 7.49 5.78; Si 4.23 -5.70 -8.74; Si -0.97 -2.52 -11.10; O -4.52 3.63 9.85; O -0.21 5.73 9.88; Si 2.03 -4.97 -10.11; Si -0.19 7.45 -8.76; Co -4.51 8.31 -6.62; Co -5.43 5.22 -8.76; O -1.32 -8.45 7.78; Si -2.34 -4.90 -10.28; O 5.16 -8.29 6.45; Si 3.57 -2.52 10.89; Si -0.17 -7.87 8.75; Co 1.05 6.10 -10.02; Co -0.10 3.89 -11.18; Co -1.08 -7.94 -8.76; Co -4.53 -0.37 -11.00; Si 3.85 2.39 11.02; O -0.89 -6.82 9.74; Co -0.12 -4.80 -10.94; O 3.70 -6.39 9.70; Co 3.33 -7.92 -8.70; Co 1.16 -7.03 -9.97; O -5.01 6.18 9.40; Co -3.14 6.18 -10.19; Si -4.58 7.40 -8.78; Co -4.49 4.10 -10.83; Si 5.58 -7.90 -7.92; Co 4.25 -4.79 -10.78; O -0.49 8.08 9.86; Si -1.04 6.34 -11.15; Si -1.01 -6.97 -11.05; Si 2.03 8.20 -10.23; Si -4.13 7.01 10.52; Si -2.35 8.35 -10.12; O -3.87 8.44 9.63; Co 5.57 -7.02 -9.99; Si 3.44 -6.97 -11.04; Co -0.15 8.42 -10.83; Co -4.50 8.44 -10.75"}, "notes_on_the_results": {"doubts": ["r²SCAN gives CoSi moments here that are probably that functional's error, and which have moved its values at such interfaces by up to about 30%. So the other methods are the better guide.", "In r²SCAN, PBEsol and RPBE, at the interface, the cell without the guest is magnetic, which may be an artefact."]}, "run_times": ["relaxations with the learned potential PET-MAD, which propose the guest's sites, 3 runs (128 to 281 atoms): 58 to 1,490 s each on 16 vCPUs (AMD EPYC, Intel Xeon).", "r²SCAN relaxation, 2 runs (128 atoms): 108 to 141 s each on 8 vCPUs (AMD EPYC).", "r²SCAN single point, with a search for lower electronic states, in the DFT code, 4 runs (128 to 281 atoms): 33 to 675 s each on one H200.", "r²SCAN single point, with a search for lower electronic states, in the DFT code (128 atoms): 500 s on 16 vCPUs (AMD EPYC).", "PBEsol stresses of the perfect crystal, for its lattice, in the DFT code (8 atoms): 11 s on 16 vCPUs (AMD EPYC).", "PBEsol single point, with a search for lower electronic states, in the DFT code (128 atoms): 280 s on 16 vCPUs (Intel Xeon 6975P-C).", "PBEsol single point, with a search for lower electronic states, in the DFT code, 2 runs (128 to 281 atoms): 22 to 103 s each on one H200.", "RPBE stresses of the perfect crystal, for its lattice, in the DFT code (8 atoms): 11 s on 16 vCPUs (AMD EPYC).", "RPBE single point, with a search for lower electronic states, in the DFT code (128 atoms): 313 s on 16 vCPUs (Intel Xeon 6975P-C).", "RPBE single point, with a search for lower electronic states, in the DFT code, 4 runs (128 to 281 atoms): 27 to 136 s each on one H100.", "r²SCAN relaxation, 3 runs (281 atoms): 24 to 123 s each on one H200.", "r²SCAN relaxation, 11 runs (281 atoms): 364 to 2,178 s each on 16 vCPUs (AMD EPYC, AMD EPYC 9755, Intel Xeon, Intel Xeon 6975P-C).", "r²SCAN relaxation, in which at least one calculation stopped for want of memory: 3,009 s on 16 vCPUs (AMD EPYC).", "r²SCAN single point, with a search for lower electronic states, in the DFT code, 19 runs (281 atoms): 76 to 268 s each on one H100.", "r²SCAN relaxation, 15 runs (281 atoms): 49 to 152 s each on one H100.", "PBEsol single point, with a search for lower electronic states, in the DFT code, 4 runs (281 atoms): 79 to 103 s each on one H100.", "RPBE single point, with a search for lower electronic states, in the DFT code, 2 runs (281 atoms): 36 to 115 s each on one H200."]}